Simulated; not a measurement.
{"formula": "ScZrNi2Al4", "space_group": "Amm2", "property": "plasma frequency and Fermi velocity", "method": {"name": "r²SCAN", "program": "The DFT code and BoltzTraP2 26.3.1", "known_error": "In our tests on 28 metals, its plasma frequencies missed the measured ones by 13% in the median and were mostly too high, most of all in the magnets Fe and FeSn, at 1.7 and 2.6 times the measured."}, "notes": ["BoltzTraP2 interpolated the bands from 285 irreducible k-points. The sums over the Fermi surface are at 300 K, without spin–orbit coupling. The plasma frequency is Drude's, unscreened. All electrons are taken to have one mean free path λ, which isn't calculated. Correlations that make electrons heavier are left out."], "structure": {"cell": {"a": 6.525, "b": 4.03, "c": 9.535}, "sites": [["Sc", "2a", 0, 0, 0], ["Zr", "2b", 0.5, 0, 0.1354], ["Ni", "2a", 0, 0, 0.2751], ["Ni", "2b", 0.5, 0, 0.8602], ["Al", "4c", 0.2007, 0, 0.7132], ["Al", "4c", 0.3005, 0, 0.4229]], "relaxed_in": "r²SCAN", "starting_structure": "a calculated one from the Open Quantum Materials Database"}, "values": {"plasma_frequency_eV": 3.27, "rms_fermi_velocity_1e5_m_per_s": 5.02, "resistivity_times_mean_free_path_1e-16_ohm_m2": 25.4, "lowest_plasma_frequency_eV": 1.59, "highest_plasma_frequency_eV": 3.88, "resistivity_times_mean_free_path_along_best_axis_1e-16_ohm_m2": 17.9, "resistivity_times_mean_free_path_along_worst_axis_1e-16_ohm_m2": 93.4}, "ground_state": {"method": "r²SCAN", "program": "dft", "energy_above_hull_meV_per_atom": 0, "magnetic_order": "none"}, "notes_on_the_results": {"notes": ["The plasma frequency is 3.88 eV along b, 3.79 along c and 1.59 along a, with a root mean square of 3.27. On their own k-mesh, these sums have 0.25 states per eV and atom at the Fermi level.", "The resistivity times λ is 17.9 × 10⁻¹⁶ Ω m² along b, 19.3 along c and 93.4 along a, with a harmonic mean of 25.4."]}, "run_times": {"this_property": ["r²SCAN single point with band energies (8 atoms, 320 k-points, bands at 108 k-points): 25 s on 4 vCPUs (AMD EPYC).", "r²SCAN single point with band energies, 2 runs (8 atoms, 320 k-points): 10 s (bands at 285 k-points) and 13 s (bands at 320 k-points) on 16 vCPUs (AMD EPYC).", "BoltzTraP2, band interpolation and Boltzmann transport, 2 runs (8 atoms, 6 bands): 7 s (108 irreducible k-points) and 7 s (285 irreducible k-points) on 4 vCPUs (AMD EPYC).", "Together these used 8.7 vCPU-minutes."]}}